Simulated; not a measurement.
{"molecule": "SnH2(CO)", "what": "The cross section and rate for the ionisation of carbonyldihydridotin by electrons, with its polarisability, in the gas", "formula": "CH2OSn", "ligands": {"CO": "carbonyl"}, "about": "Each species is calculated as one molecule in vacuum, in its lowest form found. Molecules are chosen to fill series, and some have never been made.", "series": ["The ions of MH2(CO), in the gas", "The ions of SnH2L (L neutral), in the gas"], "method": {"structure": "The lowest form found of the neutral, a singlet, from starts that the learned potential OrbMol-v2 proposed. It was relaxed in ωB97X-D3(BJ), in PySCF.", "cross_section": "The binary-encounter-Bethe (BEB) model of Kim and Rudd (Phys. Rev. A 50, 3954), a formula with no fitted constant, on the binding and kinetic energies of Hartree–Fock orbitals from PySCF 2.15.1. Those are in def2-TZVP. The level with the largest share (94%) of the orbital that ωB97X-D3(BJ)'s ion lacks is moved to ωB97M-V's vertical ionisation energy, as is any that lies above that, and the others keep Hartree–Fock's energies, which are often too deep. The rates depend strongly on those levels, so they're rougher than the peak. It's the total over all the ions that a collision gives, but leaves out excitation followed by autoionisation. Orbitals of like energies are listed together. Atoms beyond Ne have that basis uncontracted, and SBKJC core potentials, after Huo and Kim (Chem. Phys. Lett. 319, 576). Ionisation from those cores is left out.", "on_G₀W₀'s_levels": "The same sum, on ωB97X-D3(BJ)'s orbitals in that basis, with their binding energies from PySCF's G₀W₀ (density-fitted, by analytic continuation), and with no level moved. Each estimates a band of the photoelectron spectrum, without spin–orbit coupling, though beyond about 20 eV a real band often breaks up into satellites. Levels that DFT puts deeper than 40 eV only keep DFT's energies, and are marked so. A level's make-up is Löwdin's, in the free atoms' orbitals.", "dipole_and_polarisability": "ωB97M-V without its VV10 term, in PySCF, with all electrons in x2c-TZVPPall and diffuse functions. The polarisability is the electronic part alone, from the dipole in small static fields."}, "checks_against_measurements": ["On 13 measured peak cross sections of main-group molecules (etchants, CO2 and halides of Si, Ga, Ge and Sn), BEB on Hartree–Fock's levels is off by a mean of 1.54 Å² (20.6%), and it misses the limits that were set beforehand (20% in values, 50% in their differences, and 85% of those with the right sign). Its mean signed error is -9.8%, and its largest is 3.71 Å². Its differences between related molecules are 38% off, and 10 of the 11 that are clearly not zero have the right sign. On those 13, BEB on G₀W₀'s levels is off by 22.7%, and misses the limits too. On 7 more (alcohols, oxides of nitrogen and C2H2), which are too few to judge, the two are off by 12.5% and 20.6%, or 16.1% and 19.5% with a rough value for SiMe4.", "The rates, and the cross sections away from the peak, aren't checked.", "On 240 measured photoelectron bands up to 20 eV, of 50 small closed-shell molecules with no metal (matched in order), G₀W₀ is off by a mean of 0.24 eV (1.6%) and at most 1.0 eV, which passes the limit of 3% that was set beforehand. On 58 measured first bands of closed shells, many with heavy atoms, G₀W₀ is off by a mean of 0.15 eV (1.3%) and at most 0.5 eV, which passes the limit of 3% that was set beforehand. Radicals' aren't checked.", "On 16 measured polarisabilities (of hydrides, halides, three metallocenes and OsO4), ωB97M-V is off by a mean of 0.31 Å³ (3.6%), which passes the limit of 6% that was set beforehand, as do its trends. It had no case like this one, so this counts as unchecked."], "vertical_ionisation_energy_eV": {"ωB97M-V": 8.6, "PBE0-D3(BJ)": 8.58, "r²SCAN-D4": 8.59, "B2GP-PLYP-D3(BJ)": 8.59, "CCSD(T)": 8.62}, "Hartree–Fock_orbitals_[binding_eV,kinetic_eV,electrons]": [[8.4, 10.0, 2, "moved to the ionisation energy"], [11.2, 12.2, 2], [14.6, 23.3, 2], [18.6, 54.0, 4], [19.2, 29.1, 2], [23.1, 69.8, 2], [42.6, 78.8, 2], [310.6, 436.2, 2], [563.5, 794.4, 2]], "BEB_cross_section_Å²": {"10 eV": 0.476, "12 eV": 1.25, "15 eV": 2.47, "20 eV": 4.16, "30 eV": 6.41, "50 eV": 7.76, "70 eV": 7.79, "100 eV": 7.29, "200 eV": 5.52, "500 eV": 3.16, "1000 eV": 1.9}, "its_peak": {"eV": 60, "Å²": 7.85}, "BEB_rate_coefficient_for_Maxwellian_electrons_m³_per_s": {"kT = 2 eV": {"value": 5.9e-16, "with_the_methods'_highest_and_lowest_ionisation_energies": [5.8e-16, 5.9e-16]}, "kT = 3 eV": {"value": 3.5e-15, "with_the_methods'_highest_and_lowest_ionisation_energies": [3.5e-15, 3.5e-15]}, "kT = 5 eV": {"value": 1.7e-14, "with_the_methods'_highest_and_lowest_ionisation_energies": [1.7e-14, 1.7e-14]}, "kT = 10 eV": {"value": 7e-14, "with_the_methods'_highest_and_lowest_ionisation_energies": [7e-14, 7e-14]}}, "on_G₀W₀'s_levels": {"G₀W₀_levels_[binding_eV,kinetic_eV,electrons,make-up]": [[8.6, 11.0, 2, "54% Sn 5p, 23% Sn 5s"], [10.7, 12.6, 2, "61% H 1s, 34% Sn 5p"], [13.6, 27.6, 2, "25% H 1s, 25% Sn 5s"], [17.2, 28.5, 2, "29% Sn 5s"], [17.6, 55.3, 4, "70% O 2p, 27% C 2p"], [20.4, 67.6, 2, "53% O 2p"], [36.6, 80.1, 2, "57% O 2s"], [284.1, 435.4, 2, "99% C 1s", "DFT's"], [526.8, 793.7, 2, "100% O 1s", "DFT's"]], "BEB_cross_section_Å²": {"10 eV": 0.475, "12 eV": 1.32, "15 eV": 2.64, "20 eV": 4.51, "30 eV": 6.92, "50 eV": 8.35, "70 eV": 8.37, "100 eV": 7.83, "200 eV": 5.92, "500 eV": 3.38, "1000 eV": 2.03}, "its_peak": {"eV": 60, "Å²": 8.44}, "BEB_rate_coefficient_for_Maxwellian_electrons_m³_per_s": {"kT = 2 eV": 6.2e-16, "kT = 3 eV": 3.7e-15, "kT = 5 eV": 1.8e-14, "kT = 10 eV": 7.6e-14}, "agreement": "Its first level, at 8.57 eV, is within 1% of ωB97M-V's vertical ionisation energy. Its peak is 8% above that on Hartree–Fock's levels, and its rate at kT = 3 eV is 6% above theirs."}, "in_ωB97M-V": {"dipole_moment_D": 1.22, "mean_polarisability_Å³": 9.87}, "atoms_in_ωB97X-D3(BJ)_Å": "Sn 0.000 0.000 0.000; H 1.222 -0.918 0.879; H -1.087 0.000 1.388; C -0.922 -2.219 -0.170; O -1.359 -3.247 -0.285", "run_times": ["ωB97X-D3(BJ) relaxations of a neutral species, with its vibrations, and its single points in four functionals and with spin–orbit coupling, and its ions at that structure, its Hartree–Fock orbitals and its dipole in small fields, in PySCF (5 atoms): 203 s on 4 vCPUs (AMD EPYC).", "ωB97X-D3(BJ) single points of a neutral and its cation, with the neutral's Hartree–Fock orbitals and G0W0 levels, in PySCF (5 atoms): 28 s on 4 vCPUs (Intel Xeon)."]}